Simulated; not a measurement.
{"formula": "Ca4TaN4", "space_group": "P-1", "property": "a calculation that gave no result", "of": {"calculation": "magnetocrystalline anisotropy", "settings": {"functional": "r2SCAN", "self-consistent": false}}, "method": {"name": "magnetocrystalline anisotropy, for the crystal as relaxed in r²SCAN", "program": "dft"}, "notes": ["The remaining notes are on the crystal's structure and ground state.", "r²SCAN can choose the wrong magnetic order, or give one to a crystal that really has none."], "caution": "The crystal's structure or ground state is in some doubt; see the notes after the results.", "structure": {"cell": {"a": 6.036, "b": 6.044, "c": 9.164, "alpha": 72.17, "beta": 82.17, "gamma": 69.2}, "sites": [["Ca", "2i", 0.2401, 0.4537, 0.1017], ["Ca", "2i", 0.2565, 0.8832, 0.3044], ["Ca", "2i", 0.2377, 0.2637, 0.5125], ["Ca", "2i", 0.2554, 0.0336, 0.9198], ["Ta", "2i", 0.2809, 0.6512, 0.7386], ["N", "2i", 0.0256, 0.7872, 0.8766], ["N", "2i", 0.166, 0.6602, 0.5489], ["N", "2i", 0.4728, 0.3278, 0.8709], ["N", "2i", 0.4817, 0.8631, 0.7017]], "relaxed_in": "r²SCAN", "starting_structure": "a calculated one from the Open Quantum Materials Database"}, "ground_state": {"method": "r²SCAN", "program": "dft", "energy_above_hull_meV_per_atom": 0, "magnetic_order": "ferromagnetic", "kind_of_order_is_decided_in_this_method": false}, "notes_on_the_results": {"notes": ["The anisotropy is not settled, since in r²SCAN the moments shrink to 0.05 μB or less, from 0.05 in the ground state.", "The remaining notes are on the crystal's structure and ground state.", "The magnetic order is undecided, since no order with opposed spins was tried.", "In r²SCAN, a gap as narrow as this crystal's is often half the real one, or less."]}, "run_times": {"this_calculation": ["r²SCAN single point with force-theorem magnetic anisotropy, stopped by an error (18 atoms, 60 k-points, spin-polarised): 59 s on 16 vCPUs (AMD EPYC).", "r²SCAN single point (18 atoms, 60 k-points, spin-polarised): 17 s on 16 vCPUs (AMD EPYC).", "Together these used 20 vCPU-minutes."]}}